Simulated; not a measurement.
{"formula": "CsRe3O6F10", "space_group": "P-1", "property": "orbital make-up of the electronic states", "method": {"name": "r²SCAN, with Löwdin's projections of the states", "program": "our DFT code", "known_error": "In our tests on 61 crystals, our DFT code and VASP agreed within 0.05 eV on a centre and 1 point on a share nine times in ten, but another choice of orbitals often changes a share by 10 to 60% of itself, and typically moves a centre by 0.1 eV, or by 0.3 for an early metal's d and 0.7 for a metal's p."}, "notes": ["Our DFT code projects the states on free atoms' orbitals, made orthogonal by Löwdin's method, and our own script averages over energy, so counts and shares are approximate.", "A shell's centre is the mean energy of the middle 80% of its filled states, over all its element's atoms, and its marks are the means around their 10% and 90% points. Its count includes its share of the bonds, so a formally empty shell has one too.", "What a shell has below the lowest energy that is counted, as in the 2s bands of N, O and F, is left out, so its count can be short.", "Energies are from the valence-band top, and states are counted down to −12 eV, or −17 for Cs 5p. A shell may have gaps between its marks, so its centre is a mean and needn't be a level. Weight in a distant band can pull a mark far out, and the centre too.", "The shares of the highest filled and the lowest empty state are means over any states that are degenerate with them. Those within 0.3 eV can differ, since a flatter band nearby can outweigh that state.", "The rest of the states lies in shells that aren't named, such as most elements' outer s, or in no orbital, as between the atoms. Most metals' empty p shells aren't projected on, so their neighbours' counts and shares take in part of that weight.", "The empty d shell of Cs isn't projected on, so the other atoms' shares take in part of that weight.", "These states are calculated without spin–orbit coupling, which would split Cs 5p and Re 5d.", "The remaining notes are on the crystal's structure and ground state.", "The gap of a halide in r²SCAN is typically 25 to 35% too narrow, by our tests.", "With spin–orbit coupling a gap in r²SCAN is usually too narrow, so it needn't be nearer the real one than the gap without."], "caution": "The crystal's structure or ground state is in some doubt; see the notes after the results.", "values": {"filled_shells": {"Cs 5p": {"electrons_per_atom": 6.0, "centre_eV": -4.1, "lower_mark_eV": -4.9, "upper_mark_eV": -3.0}, "Re 5d": {"electrons_per_atom": 3.7, "centre_eV": -4.57, "lower_mark_eV": -5.5, "upper_mark_eV": -2.7}, "O 2p": {"electrons_per_atom": 4.4, "centre_eV": -1.9, "lower_mark_eV": -4.5, "upper_mark_eV": -0.2}, "F 2p": {"electrons_per_atom": 5.5, "centre_eV": -2.64, "lower_mark_eV": -5.2, "upper_mark_eV": -1.1}}, "shares_within_0.3_eV_of_the_valence_band_top_percent": {"O 2p": 87, "F 2p": 11, "the rest": 1}, "shares_within_0.3_eV_of_the_conduction_band_bottom_percent": {"Re 5d": 55, "O 2p": 26, "F 2p": 15, "the rest": 3}, "shares_of_the_highest_filled_state_percent": {"O 2p": 88, "F 2p": 10, "the rest": 1}, "shares_of_the_lowest_empty_state_percent": {"Re 5d": 56, "O 2p": 25, "F 2p": 15, "the rest": 3}}, "structure": {"cell": {"a": 7.232, "b": 9.897, "c": 10.389, "alpha": 114.91, "beta": 90.87, "gamma": 93.16}, "sites": [["Cs", "2i", 0.1884, 0.2106, 0.1201], ["Re", "2i", 0.2389, 0.4777, 0.6703], ["Re", "2i", 0.2605, 0.7216, 0.1175], ["Re", "2i", 0.2821, 0.8699, 0.6384], ["O", "2i", 0.2256, 0.4113, 0.4924], ["O", "2i", 0.2665, 0.8322, 0.2919], ["O", "2i", 0.2955, 0.3294, 0.697], ["O", "2i", 0.3132, 0.5544, 0.1108], ["O", "2i", 0.3549, 0.0186, 0.6111], ["O", "2i", 0.3843, 0.7276, 0.5108], ["F", "2i", 0.006, 0.6736, 0.0907], ["F", "2i", 0.0131, 0.5347, 0.3023], ["F", "2i", 0.0517, 0.8301, 0.5448], ["F", "2i", 0.1357, 0.9668, 0.8023], ["F", "2i", 0.1693, 0.6865, 0.6914], ["F", "2i", 0.1957, 0.8701, 0.0525], ["F", "2i", 0.2389, 0.6017, 0.8871], ["F", "2i", 0.4581, 0.8912, 0.7804], ["F", "2i", 0.4739, 0.5723, 0.6994], ["F", "2i", 0.5023, 0.2285, 0.9227]], "relaxed_in": "r²SCAN", "starting_structure": "a calculated one from the Materials Project"}, "ground_state": {"method": "r²SCAN", "program": "our DFT code", "energy_above_hull_meV_per_atom": 0, "magnetic_order": "none"}, "notes_on_the_results": {"notes": ["Cs 5p nowhere holds most of the states, so it has no band of its own.", "The remaining notes are on the crystal's structure and ground state.", "The ground state's band edges weren't searched for again with spin–orbit coupling, so its gap with that may be too wide."]}, "run_times": {"this_property": ["Our DFT code, r²SCAN single point with density of states (40 atoms, 36 k-points, 336-point k-mesh for the density of states): 2.4 min on 16 vCPUs (AMD EPYC)."]}}